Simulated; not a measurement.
{"material": "amorphous Ta₀.₉Sr₀.₁O₁.₇₁N₀.₄₃ on InP", "family": "amorphous insulators on silicon, germanium and other cubic channels", "design": {"channel": "InP", "host": "Ta", "guest": "Sr", "share": 0.1, "nitrogen": 0.2}, "what": "one cell of amorphous Ta₀.₉Sr₀.₁O₁.₇₁N₀.₄₃", "formula": "Sr3Ta27N13O51", "method": "Quenched from the melt with the learned potential PET-MAD, which also gave the vibrations, and relaxed with its cell in r²SCAN (our DFT code). The gap with vibrations is from one snapshot, so its difference from the gap at rest is noisy. A gap is at Γ. It passes over one filled level for every 20 anions, and up to as many empty ones that are spread over fewer than ten atoms. The optical permittivity is from r²SCAN in VASP.", "check_against_measurements": {"summary": "This method failed its check, against internal photoemission from one group on 12 channels and photoemission from seven groups on silicon. Between channels, a change in the insulator's conduction edge over the channel's valence edge was 0.68 eV off (root mean square), where 0.5 was allowed and predicting no change gives 0.70. A change of insulator was 0.69 eV off for electrons, against 0.64, and 0.87 for holes, against 0.92. Without silica, both were about twice as far off as predicting no change. Against internal photoemission, the conduction edges of insulators other than silica lay 0.5 eV too low on silicon, on average, and 0.5 eV too high on germanium. Barriers for holes were 0.7 eV too high on average, and Al₂O₃'s and HfO₂'s on silicon 0.9 to 2.3 eV too high. Nine of the alloy channels weren't compared, SiGe among them. The channel's gap, which the barrier for electrons subtracts, is unchecked, as are the density, the permittivity and the bonds.", "properties": {}}, "caveats": ["By our own rule, a cell is partly crystallised if its cations' strongest Bragg peak is over half a perfect crystal's. Glassy ones have 0.15 to 0.4 of it, and some lie between.", "The hybrid's gaps of these glasses can miss those of real films by about 2 eV either way. Silica's is 9.9 eV against a measured 8.9 (Afanas'ev and Stesmans, 2000)."], "quench_ps": 13.8, "partly_crystallised": false, "density_g_cm3": 7.229, "optical_permittivity_zz": 4.464, "gap_ev": {"r2scan": 2.97, "hse06": 3.788, "dielectric_dependent_pbe0": 4.333, "dielectric_dependent_pbe0_with_vibrations": 4.33}, "cations": {"Sr": {"anions_around": 7.0, "median_bond_angstrom": 2.678}, "Ta": {"anions_around": 5.481, "median_bond_angstrom": 1.973}}, "largest_force_left_ev_angstrom": 0.042, "structure_from_learned_potential": {"lattice_angstrom": [[11.218, 0.0, 0.0], [0.0, 11.218, 0.0], [0.0, 0.0, 11.218]], "sites_fractional": [["Ta", 0.0446, 0.4286, 0.171], ["Ta", 0.5235, 0.6652, 0.5085], ["O", 0.8858, 0.4812, 0.2102], ["Sr", 0.7909, 0.8138, 0.692], ["O", 0.932, 0.705, 0.3779], ["N", 0.2817, 0.4417, 0.5604], ["N", 0.1556, 0.3971, 0.3048], ["Ta", 0.9669, 0.5838, 0.4987], ["O", 0.3963, 0.6563, 0.7829], ["O", 0.5343, 0.0913, 0.655], ["N", 0.5929, 0.5032, 0.8947], ["O", 0.0867, 0.0827, 0.794], ["Ta", 0.2398, 0.6325, 0.0949], ["O", 0.6565, 0.2373, 0.8411], ["O", 0.6798, 0.4601, 0.1387], ["O", 0.1821, 0.6714, 0.9297], ["O", 0.7419, 0.2577, 0.0642], ["N", 0.5967, 0.5717, 0.3914], ["O", 0.6182, 0.6941, 0.0757], ["O", 0.3319, 0.9605, 0.515], ["Ta", 0.3612, 0.2971, 0.5322], ["O", 0.142, 0.865, 0.3876], ["Ta", 0.3194, 0.369, 0.2004], ["N", 0.0017, 0.3001, 0.77], ["Ta", 0.2667, 0.5343, 0.4103], ["O", 0.9747, 0.8968, 0.213], ["Ta", 0.6074, 0.1715, 0.9946], ["O", 0.4126, 0.8978, 0.7206], ["O", 0.2802, 0.2201, 0.1673], ["O", 0.7749, 0.1358, 0.6422], ["Sr", 0.8065, 0.4035, 0.8737], ["Ta", 0.7894, 0.3405, 0.2126], ["Ta", 0.031, 0.2072, 0.9288], ["Ta", 0.6224, 0.0415, 0.2624], ["O", 0.3228, 0.0007, 0.2664], ["N", 0.2449, 0.1998, 0.4403], ["O", 0.1276, 0.6258, 0.4175], ["Ta", 0.9368, 0.1397, 0.6944], ["O", 0.1285, 0.509, 0.7381], ["O", 0.3976, 0.6228, 0.0415], ["Ta", 0.4925, 0.957, 0.5636], ["Ta", 0.3315, 0.807, 0.8235], ["Ta", 0.0554, 0.6402, 0.8141], ["O", 0.3343, 0.4332, 0.8603], ["O", 0.4544, 0.3998, 0.1034], ["N", 0.0306, 0.4191, 0.5087], ["Ta", 0.1156, 0.3634, 0.6526], ["O", 0.6758, 0.8103, 0.868], ["O", 0.7147, 0.338, 0.3591], ["O", 0.5448, 0.2981, 0.5211], ["O", 0.9675, 0.6623, 0.6478], ["O", 0.2044, 0.2195, 0.9336], ["Ta", 0.4764, 0.5052, 0.7745], ["Ta", 0.9512, 0.0746, 0.2203], ["O", 0.3144, 0.5678, 0.2466], ["N", 0.9583, 0.2709, 0.2482], ["O", 0.9786, 0.8087, 0.8441], ["O", 0.2022, 0.4527, 0.0816], ["O", 0.9926, 0.3446, 0.0213], ["O", 0.477, 0.3268, 0.7272], ["Ta", 0.6338, 0.2337, 0.6723], ["O", 0.9392, 0.5697, 0.893], ["Ta", 0.5555, 0.5353, 0.0572], ["Ta", 0.0599, 0.7692, 0.2809], ["O", 0.609, 0.903, 0.1763], ["O", 0.3821, 0.3804, 0.3641], ["N", 0.5587, 0.5423, 0.6236], ["O", 0.0247, 0.2018, 0.5598], ["O", 0.958, 0.9649, 0.6598], ["N", 0.2579, 0.2478, 0.6826], ["N", 0.591, 0.8187, 0.5573], ["O", 0.7263, 0.3707, 0.6461], ["O", 0.0707, 0.6067, 0.1795], ["Ta", 0.0783, 0.2594, 0.3955], ["Ta", 0.2288, 0.0202, 0.3911], ["Sr", 0.2924, 0.0359, 0.0612], ["O", 0.4328, 0.8557, 0.9623], ["N", 0.0645, 0.0857, 0.3458], ["O", 0.445, 0.1739, 0.9309], ["O", 0.3601, 0.6655, 0.4695], ["O", 0.8086, 0.5321, 0.5001], ["N", 0.7836, 0.0873, 0.2602], ["O", 0.6486, 0.0174, 0.9784], ["Ta", 0.66, 0.4469, 0.4879], ["Ta", 0.0838, 0.9126, 0.7734], ["O", 0.8838, 0.1384, 0.8638], ["Ta", 0.5963, 0.8432, 0.0031], ["O", 0.5453, 0.1505, 0.1598], ["Ta", 0.3334, 0.2713, 0.8347], ["O", 0.5557, 0.0295, 0.4171], ["O", 0.2124, 0.9195, 0.8931], ["O", 0.2034, 0.7807, 0.1655], ["O", 0.1842, 0.7895, 0.7127], ["O", 0.0221, 0.0973, 0.0642]]}, "structure_after_r2scan": {"lattice_angstrom": [[11.208, 0.132, -0.152], [0.132, 11.315, -0.161], [-0.152, -0.161, 11.139]], "sites_fractional": [["Ta", 0.036, 0.4349, 0.1773], ["Ta", 0.5162, 0.6614, 0.5108], ["O", 0.8778, 0.4754, 0.227], ["Sr", 0.7915, 0.8314, 0.6898], ["O", 0.9219, 0.7117, 0.3832], ["N", 0.2835, 0.4454, 0.5741], ["N", 0.1508, 0.4014, 0.3095], ["Ta", 0.9581, 0.5897, 0.4984], ["O", 0.3921, 0.6603, 0.7786], ["O", 0.5588, 0.0836, 0.6463], ["N", 0.5754, 0.5014, 0.8918], ["O", 0.0952, 0.0826, 0.8008], ["Ta", 0.231, 0.6288, 0.1028], ["O", 0.6563, 0.2361, 0.835], ["O", 0.6849, 0.4486, 0.1186], ["O", 0.1554, 0.6602, 0.9457], ["O", 0.7414, 0.2414, 0.0606], ["N", 0.5882, 0.5697, 0.3905], ["O", 0.6118, 0.6866, 0.0797], ["O", 0.3393, 0.9651, 0.5123], ["Ta", 0.3628, 0.2997, 0.5395], ["O", 0.1339, 0.8725, 0.399], ["Ta", 0.3177, 0.3725, 0.2068], ["N", 0.0076, 0.301, 0.7737], ["Ta", 0.2541, 0.5324, 0.4211], ["O", 0.9674, 0.9016, 0.2174], ["Ta", 0.6139, 0.1568, 0.9802], ["O", 0.431, 0.9083, 0.7175], ["O", 0.2826, 0.2232, 0.1743], ["O", 0.7859, 0.144, 0.6328], ["Sr", 0.7952, 0.4028, 0.8844], ["Ta", 0.7883, 0.3294, 0.212], ["Ta", 0.0346, 0.2114, 0.9318], ["Ta", 0.6381, 0.0368, 0.2537], ["O", 0.3103, 0.993, 0.2618], ["N", 0.2463, 0.2014, 0.4417], ["O", 0.1182, 0.6327, 0.426], ["Ta", 0.9461, 0.1422, 0.6918], ["O", 0.1133, 0.5147, 0.742], ["O", 0.3877, 0.6207, 0.0504], ["Ta", 0.5031, 0.9562, 0.5523], ["Ta", 0.3481, 0.8202, 0.8137], ["Ta", 0.0333, 0.6406, 0.8244], ["O", 0.3279, 0.4334, 0.8541], ["O", 0.4522, 0.4009, 0.1132], ["N", 0.0322, 0.4244, 0.5089], ["Ta", 0.1132, 0.3677, 0.6565], ["O", 0.6992, 0.783, 0.8715], ["O", 0.7038, 0.3382, 0.3513], ["O", 0.5465, 0.293, 0.5159], ["O", 0.9552, 0.6697, 0.649], ["O", 0.2084, 0.2273, 0.9371], ["Ta", 0.4617, 0.5043, 0.7667], ["Ta", 0.9541, 0.0793, 0.2177], ["O", 0.3047, 0.5645, 0.2588], ["N", 0.9604, 0.271, 0.2486], ["O", 0.9855, 0.8148, 0.8416], ["O", 0.1969, 0.4514, 0.0886], ["O", 0.9848, 0.348, 0.0251], ["O", 0.4714, 0.321, 0.7171], ["Ta", 0.6387, 0.2355, 0.6642], ["O", 0.9142, 0.5752, 0.8946], ["Ta", 0.5496, 0.5311, 0.0584], ["Ta", 0.0523, 0.7746, 0.29], ["O", 0.6618, 0.8993, 0.1647], ["O", 0.3773, 0.3837, 0.3753], ["N", 0.552, 0.5357, 0.6198], ["O", 0.0301, 0.2099, 0.5611], ["O", 0.9689, 0.9685, 0.6557], ["N", 0.2552, 0.2474, 0.6819], ["N", 0.5927, 0.8121, 0.5543], ["O", 0.7257, 0.3734, 0.6465], ["O", 0.0567, 0.6076, 0.1853], ["Ta", 0.08, 0.2642, 0.3969], ["Ta", 0.2271, 0.0207, 0.3919], ["Sr", 0.3116, 0.0459, 0.0597], ["O", 0.4537, 0.853, 0.9574], ["N", 0.0632, 0.0891, 0.3485], ["O", 0.4488, 0.168, 0.9198], ["O", 0.3511, 0.6624, 0.4772], ["O", 0.8042, 0.5287, 0.4963], ["N", 0.7864, 0.1104, 0.2591], ["O", 0.658, 0.0047, 0.9527], ["Ta", 0.6565, 0.4466, 0.4854], ["Ta", 0.0927, 0.9144, 0.7732], ["O", 0.8893, 0.1435, 0.8595], ["Ta", 0.6178, 0.8311, 0.0005], ["O", 0.5458, 0.1245, 0.1421], ["Ta", 0.3324, 0.2707, 0.8346], ["O", 0.5642, 0.0156, 0.4028], ["O", 0.2258, 0.9156, 0.8977], ["O", 0.1925, 0.7745, 0.1815], ["O", 0.201, 0.809, 0.6999], ["O", 0.0278, 0.1011, 0.0653]]}, "run_times": ["r²SCAN and HSE06 on the channel's crystal in our DFT code (8 atoms): 28 s on 16 vCPUs (AMD EPYC).", "melt, quench and vibrations of the glass with PET-MAD, 6 runs (94 atoms): 1,046 to 1,447 s each on 4 vCPUs (Intel Xeon).", "r²SCAN relaxation of the glass in our DFT code, 6 runs (94 atoms): 222 to 1,419 s each on 16 vCPUs (Intel Xeon).", "levels of the glass in our DFT code, once with HSE06 and twice with dielectric-dependent PBE0, 6 runs (94 atoms): 174 to 689 s each on 16 vCPUs (AMD EPYC, Intel Xeon).", "melt and quench of the insulator on the channel with PET-MAD, 10 runs (234 atoms): 717 to 6,913 s each on 16 vCPUs (AMD EPYC, Intel Xeon).", "r²SCAN relaxation of the stack in our DFT code, 10 runs (234 atoms): 227 to 833 s each on 16 vCPUs (AMD EPYC, Intel Xeon)."]}